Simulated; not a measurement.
{"formula": "Co3FeN4", "space_group": "I-42m", "property": "Bader charges", "method": {"name": "r²SCAN, with Bader's analysis of the density", "program": "our DFT code", "known_error": "In our tests on over 100 crystals, our DFT code's and VASP's mean charges of an element differed by 0.01 e in the median, and by about 0.3 e at most, in perchlorates, where our DFT code's match a calculation with all the electrons."}, "notes": ["A Bader charge is not an oxidation state: in a salt it's usually smaller, and in an alloy it also counts how the atoms share the space.", "Our own script averages the atoms' charges, and gives any maximum of the density on a bond between two like atoms of a non-metal or metalloid to those atoms.", "Electrons between the atoms, as in an electride, count as an atom's unless the density has a maximum there.", "The remaining notes are on the crystal's structure and ground state.", "r²SCAN can give a metal moments that are too large, or that the real one lacks, and can choose the wrong order.", "r²SCAN puts the magnetic metals Cr, Fe and Co too low in energy beside many of their compounds, so this crystal's energy above the hull may be too high."], "caution": "The crystal's structure or ground state is in some doubt; see the notes after the results.", "values": {"mean_charges_e": {"Co": 1.08, "Fe": 1.26, "N": -1.13}, "mean_basin_volumes_Å3": {"Co": 9.1, "Fe": 8.4, "N": 10.1}}, "structure": {"cell": {"a": 4.225, "c": 8.534}, "sites": [["Co", "2a", 0, 0, 0], ["Co", "4d", 0, 0.5, 0.25], ["Fe", "2b", 0, 0, 0.5], ["N", "8i", 0.2443, 0.2443, 0.3787]], "relaxed_in": "r²SCAN", "starting_structure": "a calculated one from the Alexandria database"}, "ground_state": {"method": "r²SCAN", "program": "our DFT code", "energy_above_hull_meV_per_atom": 129, "magnetic_order": "ferrimagnetic", "kind_of_order_is_decided_in_this_method": false}, "notes_on_the_results": {"notes": ["The remaining notes are on the crystal's structure and ground state.", "The magnetic order is undecided, since the lowest states are too close to rank with confidence."]}, "run_times": {"this_property": ["Our DFT code, r²SCAN single point with Bader charges (8 atoms, 1,152 k-points, spin-polarised): 2.6 min on 4 vCPUs (Intel Xeon)."]}}